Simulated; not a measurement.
{"formula": "C34H8Cu4F20", "space_group": "P-1", "property": "Bader charges", "method": {"name": "r²SCAN+rVV10, with Bader's analysis of the density", "program": "our DFT code", "known_error": "In our tests on over 100 crystals, our DFT code's and VASP's mean charges of an element differed by 0.01 e in the median, and by about 0.3 e at most, in perchlorates, where our DFT code's match a calculation with all the electrons."}, "notes": ["Sites are numbered by element in the order of the structure's list, and are given only where an element's atoms differ by 0.05 e or more.", "A Bader charge is not an oxidation state: in a salt it's usually smaller, and in an alloy it also counts how the atoms share the space.", "Our own script averages the atoms' charges, and gives any maximum of the density on a bond between two like atoms of a non-metal or metalloid to those atoms.", "The remaining notes are on the crystal's structure and ground state.", "r²SCAN+rVV10 puts Cu's and Ag's filled d levels too high, so such a compound's gap is typically 0.6 to 1.1 eV too narrow, and can close."], "values": {"mean_charges_e": {"Cu": 0.48, "C": 0.32, "H": 0.08, "F": -0.67}, "charges_of_unlike_sites_e": {"Cu1": 0.44, "Cu2": 0.52, "C1": 0.54, "C2": 0.55, "C3": 0.62, "C4": -0.19, "C5": 0.64, "C6": -0.2, "C7": 0.64, "C8": 0.57, "C9": -0.01, "C10": -0.07, "C11": 0.63, "C12": 0.64, "C13": 0.56, "C14": -0.03, "C15": 0.64, "C16": -0.11, "C17": -0.01}, "mean_basin_volumes_Å3": {"Cu": 16.8, "C": 8.6, "H": 6.5, "F": 15.3}}, "structure": {"cell": {"a": 9.113, "b": 9.06, "c": 10.537, "alpha": 70.21, "beta": 71.55, "gamma": 73.14}, "sites": [["Cu", "2i", 0.018, 0.4436, 0.1218], ["Cu", "2i", 0.1738, 0.3121, 0.9402], ["C", "2i", 0.0861, 0.3616, 0.6824], ["C", "2i", 0.1222, 0.1138, 0.2312], ["C", "2i", 0.1378, 0.3755, 0.5413], ["C", "2i", 0.1405, 0.4357, 0.7505], ["C", "2i", 0.1825, 0.0156, 0.3438], ["C", "2i", 0.1851, 0.2445, 0.1366], ["C", "2i", 0.2433, 0.4749, 0.4597], ["C", "2i", 0.2482, 0.5326, 0.6632], ["C", "2i", 0.2699, 0.9088, 0.9851], ["C", "2i", 0.2899, 0.0466, 0.8731], ["C", "2i", 0.2979, 0.5548, 0.521], ["C", "2i", 0.3117, 0.0468, 0.3654], ["C", "2i", 0.3154, 0.2702, 0.1635], ["C", "2i", 0.367, 0.8526, 0.0753], ["C", "2i", 0.3796, 0.1745, 0.2742], ["C", "2i", 0.4068, 0.1276, 0.8533], ["C", "2i", 0.4895, 0.93, 0.0564], ["H", "2i", 0.1787, 0.8465, 0.9984], ["H", "2i", 0.2188, 0.0827, 0.7985], ["H", "2i", 0.3528, 0.7455, 0.1607], ["H", "2i", 0.4309, 0.226, 0.7613], ["F", "2i", -0.0033, 0.0797, 0.214], ["F", "2i", 0.0198, 0.7325, 0.2437], ["F", "2i", 0.0846, 0.2997, 0.4816], ["F", "2i", 0.1187, 0.8923, 0.4319], ["F", "2i", 0.2896, 0.4961, 0.323], ["F", "2i", 0.3109, 0.6062, 0.7183], ["F", "2i", 0.3689, 0.9566, 0.4747], ["F", "2i", 0.3831, 0.3935, 0.0779], ["F", "2i", 0.3999, 0.6494, 0.4413], ["F", "2i", 0.5032, 0.203, 0.2968]], "relaxed_in": "r²SCAN+rVV10", "starting_structure": "a measured one from the Crystallography Open Database"}, "ground_state": {"method": "r²SCAN+rVV10", "program": "our DFT code", "energy_above_hull_meV_per_atom": 406, "magnetic_order": "none"}, "notes_on_the_results": {"notes": ["The basins leave out 5% of the cell, where the density is under 0.001 electrons per bohr³.", "The remaining notes are on the crystal's structure and ground state.", "Its volume ends 6% smaller than in the measured structure from which it began. The calculation leaves out thermal and zero-point expansion."]}, "run_times": {"this_property": ["Our DFT code, r²SCAN+rVV10 single point with Bader charges (66 atoms, 60 k-points): 36 s on 16 vCPUs (AMD EPYC)."]}}